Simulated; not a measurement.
{"formula": "CoW(PO4)2", "space_group": "P2_1/m", "property": "orbital make-up of the electronic states", "method": {"name": "r²SCAN+U (U = 2.3 eV on Co and 3 eV on W), with Löwdin's projections of the states", "program": "our DFT code", "known_error": "In our tests on eleven compounds of Cr to Ni, VASP's U, which acts on other orbitals than our DFT code's, gave the d states 1 to 9 points more of the valence edge, in one made the lowest empty state another band's, and moved the d states' centre up by up to 0.4 eV and the anion's p down by up to 0.6 in the five where those were compared, while another choice of orbitals often changes a share by 10 to 60% of itself."}, "notes": ["Our DFT code projects the states on free atoms' orbitals, made orthogonal by Löwdin's method, and our own script averages over energy, so counts and shares are approximate.", "A shell's centre is the mean energy of the middle 80% of its filled states, over all its element's atoms, and its marks are the means around their 10% and 90% points. Its count includes its share of the bonds, so a formally empty shell has one too.", "What a shell has below the lowest energy that is counted, as in the 2s bands of N, O and F, is left out, so its count can be short.", "Energies are from the valence-band top, and states are counted down to −12 eV. A shell may have gaps between its marks, so its centre is a mean and needn't be a level. Weight in a distant band can pull a mark far out, and the centre too.", "The U lowers the filled states of the shell that it acts on and raises the empty ones, so these figures depend on its size.", "The shares of the highest filled and the lowest empty state are means over any states that are degenerate with them. Those within 0.3 eV can differ, since a flatter band nearby can outweigh that state.", "The rest of the states lies in shells that aren't named, such as most elements' outer s, or in no orbital, as between the atoms. Most metals' empty p shells aren't projected on, so their neighbours' counts and shares take in part of that weight.", "These states are calculated without spin–orbit coupling, which would split W 5d.", "The remaining notes are on the crystal's structure and ground state.", "The gap in r²SCAN+U may be too narrow, but a U on Mo or W can also open a gap in a crystal that is really a metal.", "The magnetic orders were compared without spin–orbit coupling, which is strong on W, and can change which is lowest.", "r²SCAN+U can choose the wrong magnetic order, or give one to a crystal that really has none."], "caution": "The crystal's structure or ground state is in some doubt; see the notes after the results.", "structure": {"cell": {"a": 4.842, "b": 5.881, "c": 9.991, "beta": 91.99}, "sites": [["Co", "2e", 0.0782, 0.25, 0.2173], ["W", "2e", 0.4293, 0.25, 0.7203], ["P", "2e", 0.6076, 0.25, 0.4113], ["P", "2e", 0.8722, 0.25, 0.9103], ["O", "2e", 0.1766, 0.25, 0.8807], ["O", "2e", 0.3004, 0.25, 0.3887], ["O", "2e", 0.692, 0.25, 0.5588], ["O", "2e", 0.8283, 0.25, 0.0576], ["O", "4f", 0.2536, 0.5434, 0.6626], ["O", "4f", 0.2855, 0.5514, 0.1668]], "relaxed_in": "r²SCAN+U (U = 2.3 eV on Co and 3 eV on W)", "starting_structure": "a calculated one from the Materials Project"}, "values": {"filled_shells": {"Co 3d": {"electrons_per_atom": 7.2, "centre_eV": -3.33, "lower_mark_eV": -6.1, "upper_mark_eV": -1.2}, "W 5d": {"electrons_per_atom": 3.5, "centre_eV": -4.03, "lower_mark_eV": -8.2, "upper_mark_eV": -0.2}, "P 3p": {"electrons_per_atom": 1.0, "centre_eV": -6.83, "lower_mark_eV": -8.1, "upper_mark_eV": -3.6}, "O 2p": {"electrons_per_atom": 5.0, "centre_eV": -4.72, "lower_mark_eV": -8.2, "upper_mark_eV": -2.1}}, "shares_within_0.3_eV_of_the_valence_band_top_percent": {"W 5d": 52, "O 2p": 40, "Co 3d": 4, "P 3p": 2, "the rest": 3}, "shares_within_0.3_eV_of_the_conduction_band_bottom_percent": {"W 5d": 71, "O 2p": 15, "Co 3d": 5, "P 3p": 2, "the rest": 6}, "shares_of_the_highest_filled_state_percent": {"W 5d": 50, "O 2p": 43, "Co 3d": 3, "P 3p": 2, "the rest": 2}, "shares_of_the_lowest_empty_state_percent": {"W 5d": 71, "O 2p": 12, "Co 3d": 8, "P 3p": 3, "the rest": 7}}, "ground_state": {"method": "r²SCAN+U", "program": "our DFT code", "energy_above_hull_meV_per_atom": 56, "magnetic_order": "antiferromagnetic"}, "notes_on_the_results": {"notes": ["The remaining notes are on the crystal's structure and ground state.", "The lowest calculated mixture of competing phases rests on the fitted energy of W, with which that metal's compounds are usually off by 0.1 eV for each of its atoms, and seldom by over 0.3. Alloys and other metal-rich compounds of W are left out in r²SCAN+U, and one of them might lower the mixture.", "The electrons with a U may settle in several states, and this is the lowest that a search found in this cell."]}, "run_times": {"this_property": ["Our DFT code, r²SCAN+U single point with density of states (24 atoms, 75 k-points, 720-point k-mesh for the density of states, spin-polarised): 3.0 min on 16 vCPUs (AMD EPYC)."]}}